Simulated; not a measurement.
{"formula": "CaTiO3", "space_group": "R-3c", "property": "band gap under pressure", "method": {"name": "r²SCAN, from cells of slightly less and more volume with the shape and atoms relaxed, at 0 K", "program": "dft", "known_error": "In our tests of r²SCAN on nine mostly stiff crystals without moments, the gap's dE/d ln V was on average 1.0 eV from the measured one and its dE/dP 7 meV per GPa, though a soft crystal's error per GPa can be many times that."}, "notes": ["The remaining notes are on the crystal's structure and ground state.", "The gap in r²SCAN is typically 20 to 30% too narrow, by our tests."], "caution": "Some of these results are doubtful; see the notes after them.", "values": {"gap_slope_with_pressure_meV_per_GPa": null, "gap_slope_with_log_volume_eV": null, "least_direct_gap_slope_with_log_volume_eV": -1.79, "hydrostatic_bulk_modulus_GPa": 192}, "measured": ["Measured on CaTiO3 (perovskite, Pnma): bulk modulus 177 GPa (adiabatic).", "Measured on CaTiO3 (orthorhombic perovskite, Pnma): bulk modulus 170.9 GPa (single crystal, single-crystal XRD equation of state).", "Measured on CaTiO3 (perovskite, Pnma): bulk modulus 177 GPa (isotropic aggregate)."], "structure": {"cell": {"a": 5.427, "c": 13.179}, "sites": [["Ca", "6a", 0, 0, 0.25], ["Ti", "6b", 0, 0, 0], ["O", "18e", 0.431, 0, 0.25]], "relaxed_in": "r²SCAN", "starting_structure": "a calculated one from the Open Quantum Materials Database"}, "ground_state": {"method": "r²SCAN", "program": "dft", "energy_above_hull_meV_per_atom": 14, "band_gap_eV": 2.78, "magnetic_order": "none"}, "notes_on_the_results": {"notes": ["With 2% less and more volume (steps of 0.02 in ln V), and the shape and atoms relaxed, the pressure changes by +3.99 and −3.68 GPa, which is a bulk modulus of 192 GPa. Each 1% of volume changes a by 0.29% and c by 0.42%.", "The r²SCAN gap changes by +35 meV when squeezed and by −47 meV when stretched. Those make no single slope, as the top of the valence bands moves to another k-point when stretched. The squeezed side alone gives a dE/d ln V of −1.76 eV and the stretched side −2.33, and neither counts as a result.", "The least direct gap changes by +35 meV when squeezed and by −36 meV when stretched, so its dE/d ln V is −1.79 eV and its dE/dP is 9.3 meV per GPa.", "Its elastic constants didn't settle whether the structure is mechanically stable, and these results are for it with its symmetry kept.", "The remaining notes are on the crystal's structure and ground state.", "The crystal lies 14 meV per atom above another structure of this formula, a measured one (COD 1567488) in space group Pnma."]}, "run_times": {"this_property": ["r²SCAN relaxation in a fixed cell, 5 runs (10 atoms, 7×7×7 k-mesh): from 5 s (1 step) to 8 s (3 steps) on 16 vCPUs, summing to 32 s.", "r²SCAN single point with band energies, 3 runs (10 atoms, 108 k-points): from 7 s (bands at 49 k-points) to 8 s (bands at 39 k-points) on 4 vCPUs (AMD EPYC), summing to 22 s.", "Together these used 10 vCPU-minutes."]}}